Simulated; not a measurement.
{"formula": "Sr2YTaO6", "space_group": "P2_1/c", "property": "electronic permittivity and Born charges", "method": {"name": "HSE06 perturbation theory, with the ions held, on the structure from r²SCAN", "program": "dft", "known_error": "In our tests of HSE06 on 19 crystals without moments, the electronic permittivity was typically 2% from the measured one, and at worst 35% too low."}, "notes": ["The indices and the reflectance, at normal incidence, hold well below the gap and above the vibrations, and the polarisability is by Clausius and Mossotti's relation. A single permittivity is a mean over directions, and the single index and the reflectance follow from the mean electronic permittivity. The principal indices are listed lowest first, and the birefringence is their spread.", "Tensors have x along a and y in the plane of a and b, and a Born tensor is that of the atom at its site's listed position, with a row for each direction of the field. An element's sites are numbered in the structure's order.", "The structure's stability wasn't tested in HSE06.", "The values leave out spin–orbit coupling.", "The remaining notes are on the crystal's structure and ground state.", "In a wide-gap oxide of Ti, V, Nb, Ta, Mo or W, the gap in r²SCAN is typically 0 to 15% below the measured edge of absorption, by our tests."], "values": {"electronic_permittivity": 3.84, "refractive_index": 1.96, "principal_refractive_indices": [1.954, 1.959, 1.963], "birefringence": 0.009, "reflectance_below_the_gap": 0.105, "electronic_polarisability_Å3_per_formula_unit": 16.3, "electronic_permittivity_tensor": [[3.85, 0, -0.01], [0, 3.84, 0], [-0.01, 0, 3.82]], "born_charges_e": [{"site": "Sr", "mean": 2.48, "tensor": [[2.53, -0.12, -0.05], [-0.14, 2.47, 0.04], [0.02, 0.07, 2.44]]}, {"site": "Y", "mean": 4.37, "tensor": [[4.36, -0.28, 0.41], [0.18, 4.37, 0.07], [-0.3, 0.15, 4.37]]}, {"site": "Ta", "mean": 6.52, "tensor": [[6.53, -0.22, -0.31], [0.06, 6.51, -0.1], [0.15, -0.12, 6.53]]}, {"site": "O1", "mean": -2.64, "tensor": [[-1.97, -0.03, -0.31], [-0.08, -1.75, 0.11], [-0.29, 0.1, -4.21]]}, {"site": "O2", "mean": -2.64, "tensor": [[-3.21, 1.19, 0.16], [1.18, -2.88, -0.08], [0.18, -0.07, -1.83]]}, {"site": "O3", "mean": -2.64, "tensor": [[-2.8, -1.16, 0.15], [-1.2, -3.28, 0.25], [0.17, 0.26, -1.84]]}]}, "structure": {"cell": {"a": 5.808, "b": 5.884, "c": 10.07, "beta": 125.02}, "sites": [["Sr", "4e", 0.258, 0.0363, 0.7496], ["Y", "2a", 0, 0, 0], ["Ta", "2d", 0.5, 0, 0.5], ["O", "4e", 0.1848, 0.0238, 0.2655], ["O", "4e", 0.2676, 0.6973, 0.041], ["O", "4e", 0.3502, 0.226, 0.0447]], "relaxed_in": "r²SCAN", "starting_structure": "a measured one from the Crystallography Open Database"}, "ground_state": {"method": "r²SCAN", "program": "dft", "energy_above_hull_meV_per_atom": 0, "magnetic_order": "none"}, "notes_on_the_results": {"notes": ["The field's k-mesh was a little too coarse. So the response is corrected by two thirds of the change that r²SCAN shows from that mesh to a converged one, since HSE06's electronic permittivity changed by about that share in our tests. Uncorrected, its mean is 3.79."]}, "run_times": {"this_property": ["HSE06 single point (20 atoms, 8 k-points): 19 s on 16 vCPUs (Intel Xeon).", "HSE06 DFPT permittivity and Born charges with their ground state (20 atoms, 8 k-points): 3.6 min on 16 vCPUs (Intel Xeon).", "r²SCAN DFPT permittivity and Born charges with their ground state, 2 runs (20 atoms): 26 s (8 k-points) and 1.9 min (36 k-points, 144-point k-mesh for the field's response in a reduced basis) on 16 vCPUs (Intel Xeon).", "Together these used 99 vCPU-minutes."]}}